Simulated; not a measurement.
{"formula": "MgMn3Te4", "space_group": "P-4m2", "property": "effective masses", "method": {"name": "r²SCAN+rVV10 without spin–orbit coupling or phonons, as the bare bands' conductivity masses, averaged over each edge's carriers at 300 K", "program": "The DFT code and BoltzTraP2 26.3.1", "known_error": "We have no test on magnets or on bands as narrow as its holes', whose masses depend strongly on the functional, and whose real carriers often hop as small polarons."}, "notes": ["A carrier's mass is the harmonic mean over directions.", "The distance to the next band is the least at one k-point, among the states within 0.1 eV of the edge.", "Spin–orbit coupling on its heavy atoms can change the masses markedly.", "The moments are held in their order, which a real crystal may have lost at 300 K. Another order, even of nearly the same energy, can halve or double a heavy mass.", "The remaining notes are on the crystal's structure and ground state.", "Without a U, the gap in r²SCAN+rVV10 of a compound with moments on an open d shell can be several times too narrow.", "With spin–orbit coupling a gap in r²SCAN+rVV10 is usually too narrow, so it needn't be nearer the real one than the gap without.", "r²SCAN+rVV10 can choose the wrong magnetic order, or give one to a crystal that really has none."], "values": {"electron_mass_mₑ": 1.9, "electron_masses_by_direction_mₑ": {"in the ab plane": 1.3, "along c": 12}, "electron_density_of_states_mass_mₑ": 1.9, "effective_density_of_conduction_states_at_300_K_per_cm3": 6.4e+19, "distance_to_the_next_conduction_band_of_its_spin_eV": 0.09, "hole_mass_mₑ": 3.5, "hole_masses_by_direction_mₑ": {"in the ab plane": 3.6, "along c": 3.2}, "hole_density_of_states_mass_mₑ": 6.7, "effective_density_of_valence_states_at_300_K_per_cm3": 4.4e+20, "distance_to_the_next_valence_band_of_its_spin_eV": 0.01}, "structure": {"cell": {"a": 4.462, "c": 12.656}, "sites": [["Mg", "1a", 0, 0, 0], ["Mn", "1d", 0, 0, 0.5], ["Mn", "2f", 0.5, 0.5, 0.2537], ["Te", "2g", 0, 0.5, 0.1307], ["Te", "2g", 0, 0.5, 0.6231]], "relaxed_in": "r²SCAN+rVV10", "starting_structure": "a calculated one from the Alexandria database"}, "ground_state": {"method": "r²SCAN+rVV10", "program": "dft", "energy_above_hull_meV_per_atom": 25, "magnetic_order": "antiferromagnetic"}, "notes_on_the_results": {"notes": ["The magnetic cell is twice as large as the crystal's primitive cell. That folds the bands, so the next band can be the same one, brought from another wavevector."]}, "run_times": {"this_property": ["r²SCAN+rVV10 single point with band energies, 6 runs (16 atoms, 72 k-points, spin-polarised): from 30 s (bands at 21 k-points) to 4.8 min (bands at 320 k-points) on 16 vCPUs (AMD EPYC), summing to 14 min.", "BoltzTraP2, band interpolation and Boltzmann transport (16 atoms, 24 bands, 424 irreducible k-points): 12 s on 4 vCPUs (AMD EPYC).", "Together these used 3.7 vCPU-hours."]}}